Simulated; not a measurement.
{"formula": "BaTe3", "space_group": "P-42_1m", "property": "point defect", "of": {"defect": "As on Te's site", "site": ["Te", "2c", 0, 0.5, 0.1175]}, "method": {"name": "r²SCAN+rVV10 supercell at one k-point, searched from several starting structures in PBEsol, corrected for its size, and set against HSE06's band edges", "program": "VASP 6.6.1, with our DFT code for the band edges and the permittivity, and pydefect 0.10.1 for the correction", "known_error": "Twenty-four acceptors' levels were 0.26 eV from measured ones on average, and mostly too deep; formation energies were 0.5 eV off for Schottky and Frenkel pairs, nearly all in halides, and a like calculation of neutral oxygen vacancies was 0.8 eV off."}, "notes": ["Charges from +1 to −1 were calculated, in a supercell of 48 atoms whose images lie 11.3 Å apart. There, at one mean-value k-point, away from Γ, VASP relaxed eleven defect structures with PBEsol, and then, with r²SCAN+rVV10, the best at each charge that the defect held. A relaxation stops, often at its first step in the second functional, once it is predicted to gain under 4 meV more in the first or 8 meV in the second, and that gain is counted. One that runs out of steps may have up to 50 meV left. The size correction (after Kumagai and Oba) uses a static permittivity of 20 to 25 by axis. Of two sites it is on the one that is lowest at a charge of −1, by 0.43 eV in PBEsol. Its other charges were started only there, and on another site its levels may differ.", "Only the nearest neighbours are listed, so longer bonds may be left out.", "The remaining notes are on the crystal's structure and ground state.", "Without spin–orbit coupling, a narrow gap in r²SCAN+rVV10 of a compound of Sb, Te, Hg or Tl can be too wide as well as too narrow."], "caution": "Some of these results are doubtful; see the notes after them.", "values": {"host_band_gap_eV": 1.5, "stable_charges": [1, -1], "further_charges_may_be_stable": true, "transition_levels": [{"charges": "+1/-1", "above_valence_band_eV": 0.58, "below_conduction_band_eV": 0.92}], "formation_energy_with_fermi_level_at_valence_band_top_eV": {"+1": 0.21, "-1": 1.36}, "formation_energy_with_fermi_level_in_mid_gap_eV": 0.61, "growth_for_these_energies": {"favours_the_defect": "most", "chemical_potentials_from_elements_at_0_K_eV": {"As": 0.0, "Te": -0.04}, "in_equilibrium_with": ["elemental As", "solid BaTe₂ from the Materials Project"]}}, "structure": {"cell": {"a": 7.967, "c": 4.415}, "sites": [["Ba", "2a", 0, 0, 0], ["Te", "2c", 0, 0.5, 0.1175], ["Te", "4e", 0.2001, 0.7001, 0.4961]], "relaxed_in": "r²SCAN+rVV10", "starting_structure": "a calculated one from the Materials Project"}, "ground_state": {"method": "r²SCAN+rVV10", "program": "our DFT code", "energy_above_hull_meV_per_atom": 0, "magnetic_order": "none"}, "notes_on_the_results": {"notes": ["Aligned by the mean electrostatic potential, HSE06's valence-band top lies 0.26 eV below r²SCAN+rVV10's, and its conduction-band bottom 0.19 eV above r²SCAN+rVV10's, whose gap is 1.05 eV with the supercell's settings. These values leave out spin–orbit coupling, which narrows the ground state's gap by 0.10 eV. Unless it is said below, a deep level stays put while those edges move, so its depth changes by that edge's shift.", "The level (+1/−1) is where those two charges cross, but the charge 0 may be stable between them, since the search for a trapped hole found only one that has at most a quarter of its orbital on any one atom, and whose depth this method can't give. Such a carrier can still be a small polaron that one atom shares with its neighbours. By r²SCAN or r²SCAN+rVV10, with the self-interaction taken out, most that we examined had over two thirds of their orbital on seven atoms. The charge of +1 may not be stable at all, since the state at a charge of 0 may lie lower.", "At a charge of −1, it has 3 Te at 2.63 to 2.95 Å, where Te had 2 Te at 2.81 Å, and lies 0.5 Å off the site. At a charge of +1, it has 3 Te at 2.60 to 2.69 Å, where Te had 2 Te at 2.81 Å, and lies 1.0 Å off the site.", "These further numbers aren't settled. A state at a charge of 0 isn't counted, since a carrier might trap itself more deeply. If it is counted, then by r²SCAN+rVV10's own states, at +1, 0 and −1, the metastable (0/−1) lies 0.36 eV above the valence-band top. A carrier in a wide orbital is counted from its band edge there, and moves with it from r²SCAN to HSE06. The energy of a hole in a wide orbital depends on the cell. At its one k-point, the perfect crystal's highest filled level lies 0.08 eV below the valence-band top. At a charge of 0 the search for a trapped hole found one that is bound by 0.53 eV, but only 22% of it lies on its leading atom. The distortion that traps the hole costs 0.27 eV, so that its light would peak at 0.69 eV.", "With the Fermi level less than 0.13 eV below the conduction-band bottom its energy is below zero, so it would form until it had pushed the Fermi level back."]}, "run_times": {"this_property": ["Our DFT code, r²SCAN single point, 2 runs (8 atoms): 7 s (45 k-points) and 15 s (160 k-points) on 4 vCPUs (AMD EPYC).", "Our DFT code, r²SCAN single point with band energies, 5 runs (8 atoms): from 9 s (45 k-points, bands at 13 k-points) to 17 s (45 k-points, bands at 41 k-points) on 4 vCPUs, summing to 69 s.", "Our DFT code, HSE06 single point with band energies (8 atoms, 54 k-points, bands at 6 k-points): 2.2 min on 16 vCPUs (AMD EPYC).", "Our DFT code, r²SCAN DFPT Γ-point phonons, permittivity and Born charges with their ground state (8 atoms, 80 k-points, further k-points of its own for the field's response): 3.0 min on 4 vCPUs (Intel Xeon 6975P-C).", "pydefect, finite-size charge corrections, 24 runs: 3 to 5 s each on 4 vCPUs (AMD EPYC), summing to 88 s.", "Its runs, timed or not, include those on the perfect crystal, and any on an element, but not those behind its hull of competing phases."]}}